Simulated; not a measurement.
{"formula": "Sc5Ge2Te2", "space_group": "Cmce", "property": "plasma frequency and Fermi velocity", "method": {"name": "r²SCAN", "program": "The DFT code and BoltzTraP2 26.3.1", "known_error": "In our tests on 28 metals, its plasma frequencies missed the measured ones by 13% in the median and were mostly too high, most of all in the magnets Fe and FeSn, at 1.7 and 2.6 times the measured."}, "notes": ["BoltzTraP2 interpolated the bands from 654 irreducible k-points. The sums over the Fermi surface are at 300 K, without spin–orbit coupling. The plasma frequency is Drude's, unscreened. All electrons are taken to have one mean free path λ, which isn't calculated. Correlations that make electrons heavier are left out.", "These are the figures of the magnetic order that is given, and can change much with that order."], "caution": "The crystal's structure or ground state is in some doubt; see the notes after the results.", "structure": {"cell": {"a": 14.33, "b": 7.437, "c": 7.418}, "sites": [["Sc", "4a", 0, 0, 0], ["Sc", "16g", 0.123, 0.1594, 0.3377], ["Ge", "8f", 0, 0.1407, 0.6386], ["Te", "8d", 0.2052, 0, 0]], "relaxed_in": "r²SCAN", "starting_structure": "a calculated one from the Alexandria database"}, "values": {"plasma_frequency_eV": 1.82, "rms_fermi_velocity_1e5_m_per_s": 2.05, "resistivity_times_mean_free_path_1e-16_ohm_m2": 33.0, "lowest_plasma_frequency_eV": 1.79, "highest_plasma_frequency_eV": 1.86, "resistivity_times_mean_free_path_along_best_axis_1e-16_ohm_m2": 32.0, "resistivity_times_mean_free_path_along_worst_axis_1e-16_ohm_m2": 34.5, "spin_polarisation_of_current_percent": 22}, "ground_state": {"method": "r²SCAN", "program": "dft", "energy_above_hull_meV_per_atom": 30, "magnetic_order": "ferromagnetic", "kind_of_order_is_decided_in_this_method": false}, "notes_on_the_results": {"notes": ["The plasma frequency is 1.86 eV along b, 1.81 along a and 1.79 along c, with a root mean square of 1.82.", "The resistivity times λ is 32.0 × 10⁻¹⁶ Ω m² along b, 32.6 along c and 34.5 along a, with a harmonic mean of 33.0.", "The mean plasma frequency is 1.43 eV for the majority spin and 1.14 eV for the minority spin, which add in squares. In these sums the two spins have 0.30 and 0.37 states per eV and atom, with root-mean-square velocities of 2.40 and 1.71 × 10⁵ m/s. With one relaxation time, the current's spin polarisation is 22%, in favour of the majority spin.", "The remaining notes are on the crystal's structure and ground state.", "The magnetic order is undecided, since the lowest states are too close to rank with confidence. DFT often gives a metal weak moments that the real one lacks, so this one's may not be real."]}, "run_times": {"this_property": ["r²SCAN single point with band energies, 7 runs (18 atoms, 256 k-points, spin-polarised): from 51 s (bands at 42 k-points) to 3.2 min (bands at 654 k-points) on 16 vCPUs (AMD EPYC), summing to 14 min.", "BoltzTraP2, band interpolation and Boltzmann transport, 4 runs (18 atoms): from 4 s (18 bands, 42 irreducible k-points) to 7 s (20 bands, 654 irreducible k-points) on 4 vCPUs, summing to 23 s.", "Together these used 3.8 vCPU-hours."]}}